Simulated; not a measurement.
{"series": "Fe between the atoms in β-Si3N4, at each charge, as a scatterer of heat", "what_changes": "the charge", "about": "These values are gathered from the members' own records, and the series may have further members that aren't given here. A pair of members is compared in the methods that have both. The methods disagree on it if two put it in opposite orders, each by more than any stated margin, and it's otherwise too close to tell if one is within that margin. Signs are counted likewise. A percentage is null where the mean size is within the margin. Agreement between methods doesn't show that they're right.", "quantities": [{"quantity": "the thermal resistivity that 1e20 defects per cm³ add at 300 K, in m K/kW", "methods_and_checks": ["Each value is from VASP's force constants in that method, our T-matrix for one defect, and phono3py's Boltzmann equation, with our own sum over the three lowest branches. HSE06 and PBEsol take part of their force constants from r²SCAN, so the three aren't independent. Scattering by free carriers is left out, and for dopants that give them the measured added resistivity is typically four times r²SCAN's. For other impurities r²SCAN's is typically off by a factor of 1.6, either way. Both missed our pass mark of 1.5. Defects nearly always lower the conductivity, so the tally of signs says little here."], "members": [{"member": "a charge of +2", "note": "It's rough in r²SCAN, for a reason that its own record gives. Our conductivity of pure β-Si3N4 is 1.5 to 2 times the measured one.", "r²SCAN": 2.58}, {"member": "a charge of +1", "note": "Our conductivity of pure β-Si3N4 is 1.5 to 2 times the measured one.", "r²SCAN": 1.91, "HSE06": 1.93, "PBEsol": 2.44}, {"member": "a charge of 0", "note": "It's rough in r²SCAN and PBEsol, for a reason that its own record gives. Our conductivity of pure β-Si3N4 is 1.5 to 2 times the measured one.", "r²SCAN": 2.76, "HSE06": 3.0, "PBEsol": 3.89}], "agreement": {"all methods": {"on_each_member's_sign": {"agree": 2, "disagree": 0}, "on_each_pair's_order": {"agree": 1, "disagree": 0}}, "HSE06 against r²SCAN": {"on_each_member's_sign": {"agree": 2, "disagree": 0}, "on_each_pair's_order": {"agree": 1, "disagree": 0}, "mean_difference": 0.13, "mean_absolute_difference_as_percent_of_the_mean_size": 5.6, "mean_absolute_difference_in_changes_between_members_as_percent_of_their_mean_size": 25.9}, "PBEsol against r²SCAN": {"on_each_member's_sign": {"agree": 2, "disagree": 0}, "on_each_pair's_order": {"agree": 1, "disagree": 0}, "mean_difference": 0.83, "mean_absolute_difference_as_percent_of_the_mean_size": 35.5, "mean_absolute_difference_in_changes_between_members_as_percent_of_their_mean_size": 70.6}}}, {"quantity": "the fall in the conductivity, as a mean over directions, at 300 K with 1e20 defects per cm³, in per cent", "methods_and_checks": ["Each value is from VASP's force constants in that method, our T-matrix for one defect, and phono3py's Boltzmann equation, with our own sum over the three lowest branches. HSE06 and PBEsol take part of their force constants from r²SCAN, so the three aren't independent. Scattering by free carriers is left out, and for dopants that give them the measured added resistivity is typically four times r²SCAN's. For other impurities r²SCAN's is typically off by a factor of 1.6, either way. Both missed our pass mark of 1.5. Defects nearly always lower the conductivity, so the tally of signs says little here."], "members": [{"member": "a charge of +2", "note": "It's rough in r²SCAN, for a reason that its own record gives. Our conductivity of pure β-Si3N4 is 1.5 to 2 times the measured one.", "r²SCAN": 35.0}, {"member": "a charge of +1", "note": "Our conductivity of pure β-Si3N4 is 1.5 to 2 times the measured one.", "r²SCAN": 28.5, "HSE06": 28.5, "PBEsol": 28.6}, {"member": "a charge of 0", "note": "It's rough in r²SCAN and PBEsol, for a reason that its own record gives. Our conductivity of pure β-Si3N4 is 1.5 to 2 times the measured one.", "r²SCAN": 36.5, "HSE06": 38.3, "PBEsol": 39.1}], "agreement": {"margin": 1.0, "all methods": {"on_each_member's_sign": {"agree": 2, "disagree": 0}, "on_each_pair's_order": {"agree": 1, "disagree": 0}}, "HSE06 against r²SCAN": {"on_each_member's_sign": {"agree": 2, "disagree": 0}, "on_each_pair's_order": {"agree": 1, "disagree": 0}, "mean_difference": 0.9, "mean_absolute_difference_as_percent_of_the_mean_size": 2.8, "mean_absolute_difference_in_changes_between_members_as_percent_of_their_mean_size": 22.5}, "PBEsol against r²SCAN": {"on_each_member's_sign": {"agree": 2, "disagree": 0}, "on_each_pair's_order": {"agree": 1, "disagree": 0}, "mean_difference": 1.35, "mean_absolute_difference_as_percent_of_the_mean_size": 4.2, "mean_absolute_difference_in_changes_between_members_as_percent_of_their_mean_size": 31.2}}}]}